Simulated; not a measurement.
{"formula": "YFe2B2", "space_group": "I4/mmm", "property": "surface energy and work function", "of": {"face": "(1 0 1)", "termination": "half a plane of Y, with Fe at 0.82 Å beneath it as cut"}, "method": {"name": "r²SCAN on a slab", "program": "dft", "known_error": "In our r²SCAN tests on four faces of Fe and Ni, work functions were 0.25 to 1.0 eV too low, and Fe's mean surface energy matched measurement; other magnets' are untested."}, "notes": ["The slab was started in the crystal's magnetic order, and no other was tried at the face.", "The surface stress is rough: in our test on one face of a metal, it went from 0.8 to 1.9 N/m with the mesh and the thickness.", "The moments are sizes, for each element's outermost atoms, however deep those lie. Each is within a sphere whose radius is about 0.4 of its atom's shortest bond, so a change in that bond at the face changes the value by that alone.", "The cut leaves half of one plane on each side, and a face that ends in a whole plane can have very different values.", "The slab is bare and stoichiometric. A learned potential (PET-OMat) chose its cut and starting positions, from which r²SCAN relaxed it. A reconstruction may have been missed, and no other thickness was tried.", "The remaining notes are on the crystal's structure and ground state.", "r²SCAN puts the magnetic metals Cr, Fe and Co too low in energy beside many of their compounds, so one that has been made can seem unstable, most of all where that element is among its competing phases.", "r²SCAN can give a metal moments that are too large, or that the real one lacks, and can choose the wrong order."], "caution": "The crystal's structure or ground state is in some doubt; see the notes after the results.", "structure": {"cell": {"a": 3.461, "c": 9.954}, "sites": [["Y", "2a", 0, 0, 0], ["Fe", "4d", 0, 0.5, 0.25], ["B", "4e", 0, 0, 0.3667]], "relaxed_in": "r²SCAN", "starting_structure": "a calculated one from the Materials Project", "slab": {"atoms": 40, "thickness_A": 13.1, "surface_cell": {"a": 3.46, "b": 10.54, "gamma": 90.0}}}, "values": {"surface_energy_J_per_m2": 2.62, "work_function_eV": 3.2, "tensile_surface_stress_averaged_over_directions_N_per_m": 0.0, "outer_atoms_move_out_from_slab_middle_A": {"Y": -0.11}, "moment_within_spheres_of_topmost_atoms_μB": {"Fe": {"least": 2.03, "greatest": 2.61}}, "their_moment_within_spheres_in_the_crystal_μB": {"Fe": 1.69}}, "ground_state": {"method": "r²SCAN", "program": "dft", "energy_above_hull_meV_per_atom": 48, "magnetic_order": "ferromagnetic", "kind_of_order_is_decided_in_this_method": false}, "notes_on_the_results": {"notes": ["Relaxing forms new B–B bonds of 1.89 Å.", "The cut breaks 21.9 Y–B (2.78 Å), 21.9 Y–Fe (3.03 Å), 11.0 Fe–B (2.08 Å), 11.0 Fe–Fe (2.45 Å) and 5.5 Y–Y (3.46 Å) bonds per nm², for the two new faces together.", "Another cut of this face gives 2.4 J/m².", "The remaining notes are on the crystal's structure and ground state.", "Learned potentials relaxed some other structures of this formula and put them higher, and DFT didn't calculate them, so one may still be lower.", "The magnetic order is undecided, since the lowest states are too close to rank with confidence."]}, "run_times": {"this_property": ["The learned potential PET-OMat, first guess at the structure, which DFT may not use (5 atoms): 13 s on 4 vCPUs (AMD EPYC).", "The learned potential PET-OMat, screening and relaxations of candidate slabs, 3 runs (at most 96 atoms): from 36 s (1 face) to 98 s (13 faces) on 16 vCPUs, summing to 3.2 min.", "r²SCAN relaxation in a fixed cell, 5 runs (spin-polarised, cell with vacuum): from 24 s (15 atoms, 121 k-points, 5 steps) to 2.0 min (40 atoms, 44 k-points, 7 steps) on 16 vCPUs (AMD EPYC), summing to 6.0 min.", "r²SCAN single point, 8 runs (spin-polarised): from 30 s (15 atoms, 256 k-points, cell with vacuum) to 1.9 min (40 atoms, 96 k-points, cell with vacuum) on 16 vCPUs (AMD EPYC), summing to 9.1 min.", "r²SCAN single point, 2 runs (5 atoms, 3,584 k-points, spin-polarised): 63 s to 2.0 min each on 4 vCPUs (AMD EPYC).", "Together these used 5.1 vCPU-hours.", "These runs were for 5 cuts of its faces together."]}}